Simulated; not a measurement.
{"formula": "Ca3Mg4In4", "space_group": "Immm", "property": "Bader charges", "method": {"name": "r²SCAN, with Bader's analysis of the density", "program": "our DFT code", "known_error": "In our tests on over 100 crystals, our DFT code's and VASP's mean charges of an element differed by 0.01 e in the median, and by about 0.3 e at most, in perchlorates, where our DFT code's match a calculation with all the electrons."}, "notes": ["Sites are numbered by element in the order of the structure's list, and are given only where an element's atoms differ by 0.05 e or more.", "A Bader charge is not an oxidation state: in a salt it's usually smaller, and in an alloy it also counts how the atoms share the space.", "Our own script averages the atoms' charges, and gives any maximum of the density on a bond between two like atoms of a non-metal or metalloid to those atoms.", "Electrons between the atoms, as in an electride, count as an atom's unless the density has a maximum there."], "values": {"mean_charges_e": {"Ca": 1.36, "Mg": 1.31, "In": -2.33}, "charges_of_unlike_sites_e": {"Ca1": 1.4, "Ca2": 1.34, "In1": -1.86, "In2": -2.79}, "mean_basin_volumes_Å3": {"Ca": 16.7, "Mg": 9.8, "In": 52.0}}, "structure": {"cell": {"a": 4.682, "b": 8.065, "c": 15.754}, "sites": [["Ca", "2a", 0, 0, 0], ["Ca", "4j", 0.5, 0, 0.3778], ["Mg", "8l", 0, 0.3081, 0.3262], ["In", "4h", 0, 0.1852, 0.5], ["In", "4i", 0, 0, 0.222]], "relaxed_in": "r²SCAN", "starting_structure": "a calculated one from the Alexandria database"}, "ground_state": {"method": "r²SCAN", "program": "our DFT code", "energy_above_hull_meV_per_atom": 19, "magnetic_order": "none"}, "run_times": {"this_property": ["Our DFT code, r²SCAN single point with Bader charges (11 atoms, 288 k-points): 33 s on 4 vCPUs (AMD EPYC)."]}}